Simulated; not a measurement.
{"formula": "Sr2MnCu3Ge4", "space_group": "P-4m2", "property": "orbital make-up of the electronic states", "method": {"name": "r²SCAN, with Löwdin's projections of the states", "program": "our DFT code", "known_error": "In our tests on 61 crystals, our DFT code and VASP agreed within 0.05 eV on a centre and 1 point on a share nine times in ten, but another choice of orbitals often changes a share by 10 to 60% of itself, and typically moves a centre by 0.1 eV, or by 0.3 for an early metal's d and 0.7 for a metal's p."}, "notes": ["Our DFT code projects the states on free atoms' orbitals, made orthogonal by Löwdin's method, and our own script averages over energy, so counts and shares are approximate.", "A shell's centre is the mean energy of the middle 80% of its filled states, over all its element's atoms, and its marks are the means around their 10% and 90% points. Its count includes its share of the bonds, so a formally empty shell has one too.", "Energies are from the Fermi level, and states are counted down to −12 eV, or −17 for Ge 4s and Ge 4p. A shell may have gaps between its marks, so its centre is a mean and needn't be a level. Weight in a distant band can pull a mark far out, and the centre too.", "Densities of states are of both spins, and are converged to about 5%, except beside narrow peaks and in dips. Those at the Fermi level are averaged over about 0.1 eV, so beside a steep edge they take in its tail.", "The rest of the states lies in shells that aren't named, such as most elements' outer s, or in no orbital, as between the atoms. Most metals' empty p shells aren't projected on, so their neighbours' counts and shares take in part of that weight.", "The empty d shell of Sr is projected on for the shares, and not for the counts.", "The d shell of Sr is wide enough to take in part of the neighbours' states, so its weight at the Fermi level can be too high.", "The remaining notes are on the crystal's structure and ground state.", "r²SCAN can give a metal moments that are too large, or that the real one lacks, and can choose the wrong order."], "values": {"filled_shells": {"Mn 3d": {"electrons_per_atom": 5.6, "centre_eV": -2.99, "lower_mark_eV": -4.2, "upper_mark_eV": -1.1}, "Cu 3d": {"electrons_per_atom": 9.7, "centre_eV": -3.24, "lower_mark_eV": -4.0, "upper_mark_eV": -2.2}, "Ge 4s": {"electrons_per_atom": 1.6, "centre_eV": -8.42, "lower_mark_eV": -10.3, "upper_mark_eV": -3.0}, "Ge 4p": {"electrons_per_atom": 3.4, "centre_eV": -2.67, "lower_mark_eV": -5.5, "upper_mark_eV": -0.6}}, "states_at_the_fermi_level_per_eV_per_atom": 0.32, "mean_states_per_eV_per_atom_in_ranges_from_the_fermi_level": {"−1.5 to 0 eV": 0.53, "−0.3 to 0 eV": 0.37, "0 to 0.3 eV": 0.33, "0 to 1.5 eV": 0.33}, "shares_at_the_fermi_level_percent": {"Ge 4p": 51, "Sr 4d": 16, "Cu 3d": 12, "Mn 3d": 8, "Ge 4s": 6, "the rest": 7}, "states_at_the_fermi_level_per_eV_per_atom_of_its_element": {"Sr 4d": 0.26, "Mn 3d": 0.27, "Cu 3d": 0.13, "Ge 4s": 0.046, "Ge 4p": 0.41}}, "structure": {"cell": {"a": 4.261, "c": 10.403}, "sites": [["Sr", "2g", 0, 0.5, 0.2528], ["Mn", "1a", 0, 0, 0], ["Cu", "1b", 0.5, 0.5, 0], ["Cu", "2g", 0, 0.5, 0.6275], ["Ge", "1c", 0.5, 0.5, 0.5], ["Ge", "1d", 0, 0, 0.5], ["Ge", "2g", 0, 0.5, 0.8696]], "relaxed_in": "r²SCAN", "starting_structure": "a calculated one from the Alexandria database"}, "ground_state": {"method": "r²SCAN", "program": "our DFT code", "energy_above_hull_meV_per_atom": 39, "magnetic_order": "antiferromagnetic"}, "notes_on_the_results": {"notes": ["Within 1.5 eV of the Fermi level the density of states, per eV and atom and averaged over about 0.1 eV, is highest (0.71) at −1.30 eV. Within 1.5 eV of the Fermi level it is lowest (0.26) at +0.55 eV."]}, "run_times": {"this_property": ["Our DFT code, r²SCAN single point with density of states, 2 runs (20 atoms, 192 k-points, 1,024-point k-mesh for the density of states, spin-polarised): 2.8 to 3.0 min each on 16 vCPUs (AMD EPYC).", "Of these, the runs added for the analysis of the shells (methods run: r²SCAN) used 45 vCPU-minutes.", "Of these, the runs added for the analysis of the Fermi level (methods run: r²SCAN) used 47 vCPU-minutes.", "A calculation may also rest on runs that weren't added for it."]}}